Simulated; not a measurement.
{"formula": "MnPt2Au", "space_group": "I4/mmm", "property": "Bader charges", "method": {"name": "r²SCAN, with Bader's analysis of the density", "program": "our DFT code", "known_error": "In our tests on over 100 crystals, our DFT code's and VASP's mean charges of an element differed by 0.01 e in the median, and by about 0.3 e at most, in perchlorates, where our DFT code's match a calculation with all the electrons."}, "notes": ["A Bader charge is not an oxidation state: in a salt it's usually smaller, and in an alloy it also counts how the atoms share the space.", "Our own script averages the atoms' charges, and gives any maximum of the density on a bond between two like atoms of a non-metal or metalloid to those atoms.", "Electrons between the atoms, as in an electride, count as an atom's unless the density has a maximum there.", "The values leave out spin–orbit coupling.", "The remaining notes are on the crystal's structure and ground state.", "r²SCAN can give a metal moments that are too large, or that the real one lacks, and can choose the wrong order."], "structure": {"cell": {"a": 3.977, "c": 7.902}, "sites": [["Mn", "2a", 0, 0, 0], ["Pt", "4d", 0, 0.5, 0.25], ["Au", "2b", 0, 0, 0.5]], "relaxed_in": "r²SCAN", "starting_structure": "a calculated one from the Alexandria database"}, "values": {"mean_charges_e": {"Mn": 1.12, "Pt": -0.44, "Au": -0.25}, "mean_basin_volumes_Å3": {"Mn": 10.1, "Pt": 17.7, "Au": 17.0}}, "ground_state": {"method": "r²SCAN", "program": "our DFT code", "energy_above_hull_meV_per_atom": 60, "magnetic_order": "antiferromagnetic"}, "run_times": {"this_property": ["Our DFT code, r²SCAN single point with Bader charges (8 atoms, 810 k-points, spin-polarised): 65 s on 4 vCPUs (Intel Xeon)."]}}